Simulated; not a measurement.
{"formula": "La3Cu2Ge3", "space_group": "Cmcm", "property": "Bader charges", "method": {"name": "r²SCAN, with Bader's analysis of the density", "program": "our DFT code", "known_error": "In our tests on over 100 crystals, our DFT code's and VASP's mean charges of an element differed by 0.01 e in the median, and by about 0.3 e at most, in perchlorates, where our DFT code's match a calculation with all the electrons."}, "notes": ["Sites are numbered by element in the order of the structure's list, and are given only where an element's atoms differ by 0.05 e or more.", "A Bader charge is not an oxidation state: in a salt it's usually smaller, and in an alloy it also counts how the atoms share the space.", "Our own script averages the atoms' charges, and gives any maximum of the density on a bond between two like atoms of a non-metal or metalloid to those atoms.", "Electrons between the atoms, as in an electride, count as an atom's unless the density has a maximum there."], "caution": "The crystal's structure or ground state is in some doubt; see the notes after the results.", "values": {"mean_charges_e": {"La": 1.44, "Cu": -0.48, "Ge": -1.13}, "charges_of_unlike_sites_e": {"La1": 1.37, "La2": 1.48, "Ge1": -1.4, "Ge2": -0.99}, "mean_basin_volumes_Å3": {"La": 23.7, "Cu": 18.2, "Ge": 26.3}}, "structure": {"cell": {"a": 4.301, "b": 11.137, "c": 15.567}, "sites": [["La", "4c", 0, 0.0725, 0.25], ["La", "8f", 0, 0.358, 0.0953], ["Cu", "8f", 0, 0.3519, 0.6167], ["Ge", "4c", 0, 0.7854, 0.25], ["Ge", "8f", 0, 0.083, 0.0541]], "relaxed_in": "r²SCAN", "starting_structure": "a calculated one from the Alexandria database"}, "ground_state": {"method": "r²SCAN", "program": "our DFT code", "energy_above_hull_meV_per_atom": 65, "magnetic_order": "none"}, "notes_on_the_results": {"notes": ["The remaining notes are on the crystal's structure and ground state.", "The crystal's relaxation moved far from the starting structure."]}, "run_times": {"this_property": ["Our DFT code, r²SCAN single point with Bader charges (16 atoms, 288 k-points): 68 s on 16 vCPUs (Intel Xeon)."]}}